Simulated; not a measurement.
{"formula": "VPd9Bi2", "space_group": "P4/mmm", "property": "a calculation that gave no result", "of": {"calculation": "magnetocrystalline anisotropy", "settings": {"functional": "r2SCAN", "self-consistent": false}}, "method": {"name": "magnetocrystalline anisotropy, for the crystal as relaxed in r²SCAN", "program": "dft"}, "notes": ["The remaining notes are on the crystal's structure and ground state.", "r²SCAN can give a metal moments that are too large, or that the real one lacks, and can choose the wrong order."], "structure": {"cell": {"a": 4.031, "c": 12.088}, "sites": [["V", "1a", 0, 0, 0], ["Pd", "1c", 0.5, 0.5, 0], ["Pd", "2e", 0, 0.5, 0.5], ["Pd", "2h", 0.5, 0.5, 0.3289], ["Pd", "4i", 0, 0.5, 0.1526], ["Bi", "2g", 0, 0, 0.3257]], "relaxed_in": "r²SCAN", "starting_structure": "a calculated one from the Alexandria database"}, "ground_state": {"method": "r²SCAN", "program": "dft", "energy_above_hull_meV_per_atom": 18, "magnetic_order": "antiferromagnetic"}, "notes_on_the_results": {"notes": ["The anisotropy is not settled, since the finest k-mesh gives K = 1.14 MJ/m³, but only to within about 0.50. Spin–orbit coupling is added to the collinear state by second variation. In r²SCAN the spin moments within atomic spheres are V ±1.92 μB. The finest k-mesh has 3,969 points, with 212 empty bands and a smearing of 0.1 eV."]}, "run_times": {"this_calculation": ["r²SCAN single point with force-theorem magnetic anisotropy, 3 runs (24 atoms, 147 k-points, spin-polarised): from 2.4 min to 30 min (3,969-point k-mesh for the non-self-consistent bands) on 16 vCPUs (AMD EPYC), summing to 38 min.", "pymatgen, Ewald sums of magnetic dipoles: 1 s on 4 vCPUs (AMD EPYC).", "Together these used 10 vCPU-hours."]}}